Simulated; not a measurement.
{"formula": "Ba2AgCuS2F2", "space_group": "P-4m2", "property": "large polarons", "method": {"name": "r²SCAN, by Fröhlich's model and Feynman's solution of it, from the band masses, the Born charges and the vibrations at Γ", "program": "dft", "known_error": "In our tests on six simple semiconductors and halides, the electrons' coupling lay within 20% of the value that follows from measurements in five (listed by Devreese, arXiv:cond-mat/0004497) and was half of it in CuCl (whose measured phonon we took from memory), and holes, edges of d or f bands and compounds of Pb, Bi or Po weren't tested."}, "notes": ["Masses are in electron masses, at the polar phonons' energy from each band edge, and α is the Fröhlich coupling. The model leaves out short-range forces, which can trap a carrier whatever its α.", "The remaining notes are on the crystal's structure and ground state.", "r²SCAN puts Cu's and Ag's filled d levels too high, so such a compound's gap is typically 0.6 to 1.1 eV too narrow, and can close."], "caution": "Some of these results are doubtful; see the notes after them.", "values": {"electron_frohlich_coupling": null, "electron_polaron_binding_meV": null, "electron_polaron_mass_m_e": null, "hole_frohlich_coupling": null, "hole_polaron_binding_meV": null, "hole_polaron_mass_m_e": null, "mean_longitudinal_polar_phonon_meV": null}, "structure": {"cell": {"a": 4.184, "c": 9.2}, "sites": [["Ag", "1a", 0, 0, 0], ["Ba", "2g", 0, 0.5, 0.3279], ["Cu", "1b", 0.5, 0.5, 0], ["S", "2g", 0, 0.5, 0.8383], ["F", "1c", 0.5, 0.5, 0.5], ["F", "1d", 0, 0, 0.5]], "relaxed_in": "r²SCAN", "starting_structure": "a calculated one from the Open Quantum Materials Database"}, "ground_state": {"method": "r²SCAN", "program": "dft", "energy_above_hull_meV_per_atom": 32, "magnetic_order": "none"}, "notes_on_the_results": {"notes": ["A vibration at Γ is imaginary, at 60i cm⁻¹, so the crystal would distort. That vibration's kinetic energy is 39% Cu, 34% S, 15% Ag and 11% Ba.", "ε∞ is 4.83. What follows is for the undistorted crystal, and leaves out any vibration that stays imaginary with the long wave's own field. By the others, 1/ε∞ − 1/ε₀, as a mean over directions, is 0.160. The longitudinal polar modes that screen most lie between 15 and 43 meV. Of all this, only ε∞ counts as a value.", "Electrons, at Γ: the conductivity mass is 0.40, and α uses ⟨√m⟩² = 0.40. Summed over the polar modes, α is 2.38, and with a mean phonon of 27 meV the length √(ħ/2mω) is 18.9 Å. The polaron is bound by 65.3 meV, and its mass is 0.64. None of these numbers for the electrons counts as a value, since the crystal would distort.", "Holes, at Γ: the conductivity mass is 1.7, and α uses ⟨√m⟩² = 1.9, over 2 bands. Summed over the polar modes, α is 5.29, and with a mean phonon of 27 meV the length √(ħ/2mω) is 8.6 Å. The polaron is bound by 155 meV, and its mass is 59. With the band's anisotropy, the coupling is taken to add to the polaron's mass as α = 8.15 would in a round band. The bands' mixing, which is left out, would make the polaron heavier. By direction and band, the masses run from about 0.46 to 65 or more, so one mass stands for them only roughly. The polaron's mass is unsure, since at so strong a coupling it rises steeply with any error in α, and the carrier may trap itself. None of these numbers for the holes counts as a value, since the crystal would distort."]}, "run_times": {"this_property": ["r²SCAN DFPT Γ-point phonons, permittivity and Born charges with their ground state (8 atoms, 100 k-points, further k-points of its own for the field's response): 29 s on 16 vCPUs (AMD EPYC).", "r²SCAN single point with band energies (8 atoms, 64 k-points, bands at 49 k-points): 14 s on 4 vCPUs (AMD EPYC).", "Together these used 8.7 vCPU-minutes."]}}